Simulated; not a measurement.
{"formula": "Mg2SnO4", "space_group": "Fd-3m", "property": "Bader charges", "method": {"name": "r²SCAN, with Bader's analysis of the density", "program": "our DFT code", "known_error": "In our tests on over 100 crystals, our DFT code's and VASP's mean charges of an element differed by 0.01 e in the median, and by about 0.3 e at most, in perchlorates, where our DFT code's match a calculation with all the electrons."}, "notes": ["A Bader charge is not an oxidation state: in a salt it's usually smaller, and in an alloy it also counts how the atoms share the space.", "Our own script averages the atoms' charges, and gives any maximum of the density on a bond between two like atoms of a non-metal or metalloid to those atoms.", "The values leave out spin–orbit coupling.", "The remaining notes are on the crystal's structure and ground state.", "The gap in r²SCAN is typically 20 to 30% too narrow, by our tests."], "caution": "The crystal's structure or ground state is in some doubt; see the notes after the results.", "values": {"mean_charges_e": {"Mg": 1.76, "Sn": 2.4, "O": -1.48}, "mean_basin_volumes_Å3": {"Mg": 4.5, "Sn": 12.7, "O": 14.3}}, "structure": {"origin_choice": 2, "cell": {"a": 8.572}, "sites": [["Mg", "16c", 0, 0, 0], ["Sn", "8b", 0.375, 0.375, 0.375], ["O", "32e", 0.2424, 0.2424, 0.2424]], "relaxed_in": "r²SCAN", "starting_structure": "a calculated one from the Alexandria database"}, "ground_state": {"method": "r²SCAN", "program": "our DFT code", "energy_above_hull_meV_per_atom": 37, "magnetic_order": "none"}, "notes_on_the_results": {"notes": ["The remaining notes are on the crystal's structure and ground state.", "The crystal lies 37 meV per atom above another structure of this formula, one from Alexandria in space group P4_122."]}, "run_times": {"this_property": ["Our DFT code, r²SCAN single point with Bader charges (14 atoms, 6×6×6 k-mesh): 8 s on 4 vCPUs (AMD EPYC)."]}}